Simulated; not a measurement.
{"formula": "C16H18FN", "space_group": "C2", "property": "electric field gradients and quadrupole couplings", "method": {"name": "r²SCAN+rVV10", "program": "dft", "known_error": "In our tests on 74 crystals, 83 quadrupole couplings of various elements lay typically 10% from the measured ones, and within 25% four times in five, though small ones can be far off."}, "notes": ["The gradients are for atoms at rest. Vzz is the tensor's principal value of largest size. A coupling is the size of eQVzz/h, for the isotope's tabulated quadrupole moment Q (Stone, IAEA, INDC(NDS)-0833, 2021). A site's number counts its element's sites in the structure's order.", "Our tests had no ²H, and no ¹⁴N in a molecule. Where water or a CH₃, NH₃ or NH₄ group turns, a measured coupling is an average, and can be far smaller.", "The remaining notes are on the crystal's structure and ground state.", "In a crystal of molecules, the gap in r²SCAN+rVV10 was typically 35 to 45% narrower than by G₀W₀ in our tests."], "caution": "Some of these results are doubtful; see the notes after them.", "values": {"sites": {"C1": {"Vzz_1e21_V_per_m2": -0.82, "asymmetry": 0.58}, "C2": {"Vzz_1e21_V_per_m2": 2.7, "asymmetry": 0.12}, "C3": {"Vzz_1e21_V_per_m2": 2.55, "asymmetry": 0.27}, "C4": {"Vzz_1e21_V_per_m2": 0.37, "asymmetry": 0.72}, "C5": {"Vzz_1e21_V_per_m2": -0.41, "asymmetry": 0.51}, "C6": {"Vzz_1e21_V_per_m2": -0.62, "asymmetry": 0.09}, "C7": {"Vzz_1e21_V_per_m2": 4.27, "asymmetry": 1.0}, "C8": {"Vzz_1e21_V_per_m2": 3.48, "asymmetry": 0.35}, "C9": {"Vzz_1e21_V_per_m2": 2.26, "asymmetry": 0.27}, "C10": {"Vzz_1e21_V_per_m2": 2.92, "asymmetry": 0.11}, "C11": {"Vzz_1e21_V_per_m2": -0.29, "asymmetry": 0.27}, "C12": {"Vzz_1e21_V_per_m2": 0.51, "asymmetry": 0.7}, "C13": {"Vzz_1e21_V_per_m2": 0.44, "asymmetry": 0.18}, "C14": {"Vzz_1e21_V_per_m2": 3.73, "asymmetry": 0.21}, "C15": {"Vzz_1e21_V_per_m2": 2.44, "asymmetry": 0.57}, "C16": {"Vzz_1e21_V_per_m2": -1.91, "asymmetry": 0.84}, "H1": {"Vzz_1e21_V_per_m2": 2.86, "asymmetry": 0.03, "isotope": "2H", "quadrupole_coupling_size_MHz": 0.197, "highest_NQR_line_MHz": 0.149}, "H2": {"Vzz_1e21_V_per_m2": 2.89, "asymmetry": 0.07, "isotope": "2H", "quadrupole_coupling_size_MHz": 0.2, "highest_NQR_line_MHz": 0.153}, "H3": {"Vzz_1e21_V_per_m2": 2.85, "asymmetry": 0.02, "isotope": "2H", "quadrupole_coupling_size_MHz": 0.197, "highest_NQR_line_MHz": 0.149}, "H4": {"Vzz_1e21_V_per_m2": 2.9, "asymmetry": 0.08, "isotope": "2H", "quadrupole_coupling_size_MHz": 0.2, "highest_NQR_line_MHz": 0.154}, "H5": {"Vzz_1e21_V_per_m2": 2.77, "asymmetry": 0.01, "isotope": "2H", "quadrupole_coupling_size_MHz": 0.191, "highest_NQR_line_MHz": 0.144}, "H6": {"Vzz_1e21_V_per_m2": 2.81, "asymmetry": 0.02, "isotope": "2H", "quadrupole_coupling_size_MHz": 0.194, "highest_NQR_line_MHz": 0.147}, "H7": {"Vzz_1e21_V_per_m2": 2.77, "asymmetry": 0.01, "isotope": "2H", "quadrupole_coupling_size_MHz": 0.191, "highest_NQR_line_MHz": 0.144}, "H8": {"Vzz_1e21_V_per_m2": 2.94, "asymmetry": 0.06, "isotope": "2H", "quadrupole_coupling_size_MHz": 0.203, "highest_NQR_line_MHz": 0.155}, "H9": {"Vzz_1e21_V_per_m2": 2.8, "asymmetry": 0.02, "isotope": "2H", "quadrupole_coupling_size_MHz": 0.194, "highest_NQR_line_MHz": 0.146}, "H10": {"Vzz_1e21_V_per_m2": 2.72, "asymmetry": 0.02, "isotope": "2H", "quadrupole_coupling_size_MHz": 0.188, "highest_NQR_line_MHz": 0.142}, "H11": {"Vzz_1e21_V_per_m2": 2.8, "asymmetry": 0.06, "isotope": "2H", "quadrupole_coupling_size_MHz": 0.193, "highest_NQR_line_MHz": 0.148}, "H12": {"Vzz_1e21_V_per_m2": 2.78, "asymmetry": 0.02, "isotope": "2H", "quadrupole_coupling_size_MHz": 0.192, "highest_NQR_line_MHz": 0.145}, "H13": {"Vzz_1e21_V_per_m2": 2.8, "asymmetry": 0.02, "isotope": "2H", "quadrupole_coupling_size_MHz": 0.193, "highest_NQR_line_MHz": 0.146}, "H14": {"Vzz_1e21_V_per_m2": 2.8, "asymmetry": 0.03, "isotope": "2H", "quadrupole_coupling_size_MHz": 0.194, "highest_NQR_line_MHz": 0.147}, "H15": {"Vzz_1e21_V_per_m2": 2.76, "asymmetry": 0.02, "isotope": "2H", "quadrupole_coupling_size_MHz": 0.191, "highest_NQR_line_MHz": 0.144}, "H16": {"Vzz_1e21_V_per_m2": 2.88, "asymmetry": 0.06, "isotope": "2H", "quadrupole_coupling_size_MHz": 0.199, "highest_NQR_line_MHz": 0.153}, "H17": {"Vzz_1e21_V_per_m2": 2.61, "asymmetry": 0.06, "isotope": "2H", "quadrupole_coupling_size_MHz": 0.18, "highest_NQR_line_MHz": 0.138}, "H18": {"Vzz_1e21_V_per_m2": 2.62, "asymmetry": 0.03, "isotope": "2H", "quadrupole_coupling_size_MHz": 0.181, "highest_NQR_line_MHz": 0.137}, "N": {"Vzz_1e21_V_per_m2": -8.84, "asymmetry": 0.06, "Vzz_axis": "at 53° to its shortest bond (to C)", "isotope": "14N", "quadrupole_coupling_size_MHz": 4.37, "highest_NQR_line_MHz": 3.34}, "F": {"Vzz_1e21_V_per_m2": 27.3, "asymmetry": 0.2}}}, "structure": {"cell": {"a": 10.491, "b": 6.708, "c": 18.106, "beta": 99.84}, "sites": [["C", "4c", 0.0741, 0.0058, 0.3073], ["C", "4c", 0.1025, 0.6944, 0.9158], ["C", "4c", 0.132, 0.8482, 0.8703], ["C", "4c", 0.1264, 0.7866, 0.4449], ["C", "4c", 0.1519, 0.2731, 0.5837], ["C", "4c", 0.1459, 0.8035, 0.3055], ["C", "4c", 0.1479, 0.2433, 0.1081], ["C", "4c", 0.1844, 0.5, 0.7364], ["C", "4c", 0.1748, 0.0903, 0.0623], ["C", "4c", 0.1987, 0.5652, 0.9498], ["C", "4c", 0.1913, 0.0727, 0.3659], ["C", "4c", 0.2023, 0.6444, 0.676], ["C", "4c", 0.2118, 0.8485, 0.3887], ["C", "4c", 0.2352, 0.187, 0.8006], ["C", "4c", 0.2438, 0.8319, 0.2545], ["C", "4c", 0.2413, 0.3775, 0.143], ["H", "4c", -0.0152, 0.9936, 0.3299], ["H", "4c", 0.0029, 0.6714, 0.9228], ["H", "4c", 0.0296, 0.8505, 0.4326], ["H", "4c", 0.0558, 0.9439, 0.8422], ["H", "4c", 0.0562, 0.0913, 0.2552], ["H", "4c", 0.0841, 0.3105, 0.621], ["H", "4c", 0.0912, 0.6654, 0.2939], ["H", "4c", 0.098, -0.0083, 0.0371], ["H", "4c", 0.1145, 0.335, 0.5284], ["H", "4c", 0.1102, 0.663, 0.6376], ["H", "4c", 0.1122, 0.5293, 0.7715], ["H", "4c", 0.1169, 0.6241, 0.4465], ["H", "4c", 0.1523, 0.1107, 0.5778], ["H", "4c", 0.1698, 0.8357, 0.5012], ["H", "4c", 0.1748, 0.1777, 0.4095], ["H", "4c", 0.1759, 0.4426, 0.9842], ["H", "4c", 0.165, 0.2289, 0.8363], ["H", "4c", 0.2268, 0.792, 0.7007], ["N", "4c", 0.2055, 0.5181, 0.192], ["F", "4c", 0.0248, 0.267, 0.1192]], "relaxed_in": "r²SCAN+rVV10", "starting_structure": "a measured one from the Crystallography Open Database"}, "ground_state": {"method": "r²SCAN+rVV10", "program": "dft", "energy_above_hull_meV_per_atom": 211, "magnetic_order": "none"}, "notes_on_the_results": {"notes": ["Among the atoms of N, Vzz lies along 2 different directions.", "By Löwdin's projections, N's p orbital along the axis of Vzz holds 1.59 electrons, and the two across it 1.16 each on average. These counts move charge from anions to cations, so they compare only between sites with like neighbours, and to about 0.03 electron. In our tests such counts followed large changes of a gradient, but not always those of about 10%.", "Where the asymmetry is near 1, Vzz's sign and axis say little.", "The remaining notes are on the crystal's structure and ground state.", "Its volume ends 6% smaller than in the measured structure from which it began. The calculation leaves out thermal and zero-point expansion."]}, "run_times": {"this_property": ["r²SCAN+rVV10 single point with electric field gradients (72 atoms, 64 k-points): 47 s on 16 vCPUs (Intel Xeon).", "r²SCAN+rVV10 single point (72 atoms, 64 k-points): 29 s on 16 vCPUs (AMD EPYC).", "Together these used 20 vCPU-minutes."]}}